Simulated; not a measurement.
{"material": "amorphous Ge₄₄Ag₂₁Te₃₅", "nominal_atomic_percent": {"Ag": 21.0, "Ge": 44.0, "Te": 35.0}, "how_its_cells_were_made": "The learned potential PET-MAD-S 1.6 cooled 6 melts of about 100 atoms (starting temperature 1000 to 1100 K) at 7.5 to 8.5 K/ps, under 1 GPa and with its pressure corrected to DFT's, to 45% of their starting temperature, and then to 300 K in a few ps. VASP, in r²SCAN+rVV10 without spin, then relaxed each glass's atoms and volume at 0 K. The melts were cooled under a load, which was chosen to bring six trial glasses near their measured densities. So fast a quench leaves more disorder than a real glass has, and the composition may really crystallise or unmix.", "cell": "Number 3 of 6. One cell's values scatter about the glass's.", "atoms_in_the_cell": {"Ag": 20, "Ge": 43, "Te": 34}, "structure": {"method": "A learned potential's quench, last relaxed in r²SCAN+rVV10 by our DFT code.", "cubic_cell_side_angstrom": 13.679, "positions_angstrom": {"Ag": [[1.54, 10.91, 2.56], [10.0, 11.08, 3.74], [13.36, 5.52, 0.22], [6.02, 3.32, 8.84], [11.07, 3.53, 5.9], [13.24, 1.57, 3.94], [4.62, 10.43, 11.64], [4.41, 4.22, 11.12], [1.12, 6.48, 11.43], [12.6, 8.54, 10.7], [6.84, 6.02, 3.6], [11.4, 8.21, 3.45], [2.8, 3.61, 3.49], [11.77, 11.95, 1.68], [9.43, 6.6, 2.37], [11.45, 2.4, 1.8], [4.9, 8.18, 4.33], [9.07, 4.2, 3.97], [3.52, 13.09, 8.19], [10.31, 2.32, 8.4]], "Ge": [[2.41, 2.24, 5.72], [12.8, 7.79, 1.33], [13.3, 12.93, 10.8], [2.54, 5.0, 7.5], [10.73, 6.0, 4.78], [7.13, 10.02, 7.19], [9.55, 2.15, 10.92], [3.25, 7.35, 1.35], [7.21, 6.9, 1.04], [7.75, 9.63, 9.55], [7.71, 1.74, 5.06], [6.09, 8.39, 10.93], [4.64, 13.04, 4.09], [1.28, 8.33, 2.41], [0.62, 3.87, 6.41], [3.44, 4.83, 1.28], [7.93, 1.07, 8.84], [9.29, 9.21, 2.09], [1.07, 7.24, 4.61], [10.03, 7.36, 11.02], [7.21, 2.6, 0.95], [1.93, 1.01, 13.46], [3.6, 1.27, 2.77], [5.42, 8.49, 1.68], [9.84, 1.54, 3.76], [3.83, 2.88, 7.67], [7.92, 7.76, 12.49], [9.85, 0.02, 12.3], [13.14, 10.89, 6.78], [0.61, 8.66, 6.62], [10.92, 9.8, 7.4], [3.07, 10.89, 9.49], [4.85, 11.23, 6.95], [6.5, 11.87, 2.95], [7.13, 9.48, 3.29], [1.41, 10.51, 0.08], [7.54, 12.6, 12.96], [13.13, 5.36, 4.75], [9.38, 4.56, 11.83], [10.26, 9.83, 9.83], [10.69, 7.34, 6.89], [2.74, 6.62, 9.36], [0.36, 0.67, 8.73]], "Te": [[6.29, 3.3, 3.47], [10.6, 12.54, 10.01], [12.54, 9.86, 13.33], [2.09, 4.18, 12.75], [3.49, 10.63, 4.64], [6.72, 11.99, 10.27], [11.34, 0.69, 5.69], [8.09, 3.47, 7.01], [9.14, 6.29, 8.75], [8.78, 13.05, 2.21], [12.95, 3.14, 8.61], [5.01, 11.0, 0.85], [6.85, 2.04, 11.14], [0.33, 10.68, 9.49], [9.62, 4.23, 0.81], [2.36, 12.34, 12.11], [11.99, 5.56, 11.49], [12.08, 0.4, 0.0], [5.42, 6.22, 9.43], [0.01, 4.02, 2.56], [8.93, 10.15, 13.26], [13.03, 6.93, 8.2], [12.72, 10.57, 3.94], [2.71, 1.55, 9.7], [5.76, 0.07, 6.39], [1.3, 13.67, 2.36], [4.64, 0.95, 0.34], [1.36, 13.61, 6.27], [9.18, 11.52, 6.36], [2.62, 8.42, 12.66], [5.85, 4.78, 13.67], [3.37, 5.97, 5.09], [7.58, 7.99, 5.52], [3.05, 8.73, 7.75]]}}, "density": {"method": "The volume that VASP's r²SCAN+rVV10 gave after the learned potential's quench.", "known_error": "It was about 4% under the measured density in 32 chalcogenide glasses and films.", "g_per_cm3": 6.24}, "thermal_conductivity": {"method": "Calculated by the harmonic theory of Allen and Feldman, in r²SCAN+rVV10 without spin, by our plane-wave PAW DFT code. That relaxed the cell's atoms again at its volume, to 0.003 eV/Å, and found its force constants by perturbation theory, at 420 eV and Γ. They were interpolated to 4×4×4 wavevectors. The long-ranged forces of the Born charges are left out in this cell, where the filled and empty levels at that k-point, which may be a defect's, lie within 0.5 eV, and the levels there are smeared by 0.05 eV. A mode's diffusivity sums its couplings to the others by the heat flux, and we gave that sum's delta function a Gaussian's standard deviation of 0.36 meV, which is four spacings of the lower half of the modes. The modes have Bose–Einstein statistics, and the structure is frozen at every temperature. Anharmonicity, the long free paths of sound waves, any electrons' heat and a film's interfaces are left out.", "known_error": "It usually reads low, and it failed its check on changes. For about 35 chalcogenide glasses and films at room temperature, it gave a median of about 0.75 of the measured value, and 0.6 to 1.15 for eight in ten. Most bulk selenides read about 0.7, as did Ge₂Sb₂Te₅, the best-measured film, while one laboratory's films and two Te-rich glasses mostly read high. It followed the changes among bulk Ge–Ga–Se glasses, but among like tellurides it did worse than assuming none. Other temperatures are unchecked, and many such glasses soften or crystallise below 600 K.", "at_300_k_w_per_m_k": 0.192, "along_x_y_and_z_at_300_k_w_per_m_k": [0.184, 0.197, 0.195], "by_temperature_w_per_m_k": {"100 K": 0.176, "150 K": 0.186, "200 K": 0.189, "250 K": 0.191, "300 K": 0.192, "400 K": 0.193, "500 K": 0.193, "600 K": 0.194}}, "run_times": ["r²SCAN+rVV10 relaxation, perturbation theory and Allen–Feldman sums in our DFT code (97 atoms): 2,898 s on 16 vCPUs (AMD EPYC)."]}